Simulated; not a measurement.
{"formula": "RbPbCl3", "space_group": "Pm-3m", "property": "band gap", "method": {"name": "HSE06, without phonons or spin–orbit coupling, but for the values that name the coupling", "program": "dft", "known_error": "In our tests on 56 compounds of Tl, Pb or Bi, HSE06 without spin–orbit coupling missed the measured gap by 0.5 eV on average, and was usually too wide."}, "notes": ["The change that spin–orbit coupling makes to the gap is from HSE06 made self-consistent with it.", "If this is a halide perovskite, its gap with the coupling is far too narrow: in our tests by 0.5 eV with germanium, and in static cubic cells by 1.1 to 2.1 with tin and 1.5 with lead."], "caution": "The crystal's structure or ground state is in some doubt; see the notes after the results.", "structure": {"cell": {"a": 5.612}, "sites": [["Rb", "1a", 0, 0, 0], ["Pb", "1b", 0.5, 0.5, 0.5], ["Cl", "3c", 0, 0.5, 0.5]], "relaxed_in": "r²SCAN+rVV10", "starting_structure": "a calculated one from the Materials Cloud three-dimensional crystals database, as copied in the data set Massive Atomic Diversity"}, "values": {"band_gap_eV": 2.65, "gap_type": "direct", "valence_top_at": "R", "conduction_bottom_at": "R", "least_direct_gap_eV": 2.65, "band_gap_with_spin_orbit_eV": 1.33, "least_direct_gap_with_spin_orbit_eV": 1.33}, "ground_state": {"method": "r²SCAN+rVV10", "program": "dft", "energy_above_hull_meV_per_atom": 91, "band_gap_eV": 2.32, "band_gap_with_spin_orbit_eV": 1.02, "magnetic_order": "none"}, "notes_on_the_results": {"notes": ["The remaining notes are on the crystal's structure and ground state.", "Another structure of this formula, one built by analogy with a form of RbPbI₃, in space group Pnma, lies 72 meV per atom below the crystal."]}, "run_times": {"this_property": ["HSE06 single point (5 atoms, 54 k-points): 7 s on 16 vCPUs (AMD EPYC).", "HSE06 single point with band energies (5 atoms, 3×3×3 k-mesh, bands at 1 k-point): 8 s on 16 vCPUs (AMD EPYC).", "HSE06+SOC single point with band energies (5 atoms, 3×3×3 k-mesh, bands at 1 k-point): 32 s on 16 vCPUs (AMD EPYC).", "Together these used 13 vCPU-minutes."]}}